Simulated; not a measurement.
{"step": "Co(Cp)* → Co(cyclo[CCHCHCHCH])* + H*", "abbreviations": {"Cp": "cyclopentadienyl, C5H5"}, "face": "CoSi₂(111)", "about": "Part of a network of reactions for the thermal atomic layer deposition of CoSi2 on itself. The slab was cut from the crystal at rev-vdW-DF2's lattice (a = 5.349 Å), and is 10.7 Å thick, with its lowest 50% of atoms held and Si outermost. In rev-vdW-DF2 it had the lowest surface energy of 18 endings of 9 low-index faces that aren't polar, each in its smallest cell, at chemical potentials midway between those of the film's equilibria with its two neighbouring solids. In rev-vdW-DF2's tests of this slab with Cl, CO and an adatom, a finer k-mesh than the energies' moved an energy of adsorption by up to 0.02 eV (1.6%), a wider cell (where the site was the same) by 0.01 eV (1.2%), and more held layers by 0.09 eV (7.5%), where the percentages are of those energies' mean size.", "method": "Plane-wave PAW DFT in our DFT code. rev-vdW-DF2 made the structures and vibrations, from starts that learned potentials proposed, and r²SCAN+rVV10, optB88-vdW and RPBE are single points on those structures. optB88-vdW is close kin to rev-vdW-DF2, so their agreement shows little, and RPBE has no dispersion, so it binds large fragments too weakly. A star marks what is adsorbed. Each fragment is alone in its cell on a clean face, where a film that grows is crowded and rough. Energies are electronic, with no zero-point energy unless they say so. The slab is Co36Si72, with its lowest 54 atoms held, in a cell of 1.12 nm² by 27.5 Å, with a dipole correction. Its k-mesh is 2×2 shifted for structures and 3×3 shifted for energies, which are extrapolated from a Gaussian smearing of 0.2 eV. Each energy had a search for lower electronic states. rev-vdW-DF2's also tested for a magnet, and the other methods have spin only where it found one. Wavenumbers are with the slab held still, so by the reduced mass the stretch of a bond to one of its atoms is too low, by up to about half where that atom is much the lighter. Reactants and products are each at their lowest found, and apart, from runs that aren't among those timed here. Atoms count as bonded within 1.22 times the sum of their covalent radii plus 0.1 Å, and hollows of different stacking aren't told apart.", "search": "The learned potential PET-MAD began 18 scans and 40 guesses with the bonds half made, and refined the lowest, which it also tried at 24 other places. Another learned potential climbed from 32 copies of the lowest tops. DFT tried 1 of the lowest paths, and a lower one may exist. Moves between sites and conformers are taken to be faster than the step. One calculator jumped between all these structures, which is the likely cause of any warning on its trajectory's energy.", "known_errors": ["Against 15 barriers of small molecules on Ru, Rh, Ir and NiAl, derived from measurements (three are those of functionals that match molecular beams, one of them RPBE), the mean absolute error was 0.41 eV (46% of the mean size) in rev-vdW-DF2, 0.50 (55%) in r²SCAN+rVV10, 0.35 (39%) in optB88-vdW and 0.16 (18%) in RPBE. On average rev-vdW-DF2 put the 7 from the gas 0.56 eV (77%) too low, the 5 splittings on the surface 0.29 eV (31%) too low and the 3 recombinations 0.28 eV (22%) too high. In rev-vdW-DF2, 29 differences between them of over 0.2 eV (0.87 on average) were 58% off, and 86% had the right sign. So rev-vdW-DF2 missed our pass mark (0.2 eV and 25%, with differences under 50% off and 85% right in sign). RPBE met it. Trends between faces are barely tested. No measured case had a halogen, a precursor or a large ligand, or was on Mo or a silicide.", "In all 26 whole reactions that were checked against tabulated enthalpies (of metal halides, carbonyls and RuO₄), all four methods put the way from the gaseous precursor to the film too far uphill, by a mean 1.6 to 1.9 eV a molecule (47% to 57% of the mean size). Their spread doesn't show this error, and how it's shared among the steps is unknown.", "A random 162 steps were searched again on PET-MAD alone, about three times as hard and from another seed. In rev-vdW-DF2 its top was over 0.1 eV lower (about 14% of a typical barrier) in 24, and that much higher in 11. Only 10 of the lower ones were converged saddles that lead to the products, and those were at most 0.5 eV lower.", "As a test of the program alone, VASP made r²SCAN+rVV10 single points on the same structures for 1099 steps of smaller fragments without spin. Its barriers differed from our DFT code's by a mean 0.004 eV (0.6% of their mean size), and by at most 0.03."], "outcome": "The top is a saddle that was converged on DFT's forces, with a negative curvature along its mode. DFT relaxations from its two sides gave the structures before and after it. Those could stop at 0.05 eV/Å, so either may be a shelf and no true minimum.", "top_above_the_reactants_eV": {"rev-vdW-DF2": 1.92, "r²SCAN+rVV10": 1.92, "optB88-vdW": 2.02, "RPBE": 2.02, "range": "0.10 eV, 5% of their mean size (0.10 eV without RPBE)"}, "reaction_energy_eV": {"rev-vdW-DF2": 0.49, "r²SCAN+rVV10": 0.41, "optB88-vdW": 0.54, "RPBE": 0.61, "range": "0.20 eV, 39% of their mean size (0.13 eV without RPBE)", "signs": "agree"}, "rates": {"about": "By transition-state theory, at kT/h over the highest in free energy of the top and the two sides, with no tunnelling, diffusion or count of equivalent paths. Where two fragments meet, a constant is per site, and is to be multiplied by both coverages. The adsorbate's atoms vibrate harmonically on a rigid slab, with imaginary modes and those under 50 cm⁻¹ raised to that, which understates the entropy of what is loosely bound.", "°C": [200, 300, 400], "forward": {"rev-vdW-DF2_zero_point_change_to_the_top_eV": -0.19, "rev-vdW-DF2_prefactor_over_the_top_at_300_°C_per_s": "3.1e+12", "log10_rate_constant_per_s": {"rev-vdW-DF2": [-6.0, -2.7, -0.4], "r²SCAN+rVV10": [-6.1, -2.8, -0.5], "optB88-vdW": [-7.1, -3.6, -1.2], "RPBE": [-7.1, -3.7, -1.2], "range": [1.1, 1.0, 0.8], "range_without_RPBE": [1.1, 0.9, 0.8]}}, "backward": {"rev-vdW-DF2_zero_point_change_to_the_top_eV": -0.06, "rev-vdW-DF2_prefactor_over_the_top_at_300_°C_per_s": "2.2e+13", "log10_rate_constant_per_s": {"rev-vdW-DF2": [-1.2, 1.4, 3.2], "r²SCAN+rVV10": [-2.1, 0.6, 2.6], "optB88-vdW": [-1.8, 0.9, 2.8], "RPBE": [-1.1, 1.5, 3.3], "range": [1.0, 0.9, 0.7], "range_without_RPBE": [0.9, 0.8, 0.6]}}}, "in_rev-vdW-DF2": {"apart": {"Co(Cp)*": "Co to 3 Co and 4 Si", "Co(cyclo[CCHCHCHCH])*": "Co to 3 Co and 4 Si; C to 1 Si", "H*": "H to 1 Co and 1 Si"}, "along_the_path": {"before": {"eV_against_the_top_on_the_structures_mesh": -1.92, "parting_C8–H9_Å": 1.09, "bonded": "Co to 3 Co and 4 Si"}, "top": {"eV_against_the_top_on_the_structures_mesh": 0.0, "parting_C8–H9_Å": 1.62, "bonded": "Co to 3 Co and 4 Si; C to 1 Si; H to 1 Si"}, "after": {"eV_against_the_top_on_the_structures_mesh": -1.41, "parting_C8–H9_Å": 3.36, "bonded": "Co to 3 Co and 4 Si; C to 1 Si; H to 1 Co and 1 Si"}}, "at_the_top": {"bonds_to_the_slab_Å": {"Co1–Si(s)": [2.39, 2.47, 2.47, 2.55], "Co1–Co(s)": [2.68, 2.68, 2.77], "C8–Si(s)": [2.11], "H9–Si(s)": [1.71]}, "own_bonds_Å": {"Co1–C2": 2.12, "Co1–C4": 2.12, "C2–C4": 1.43, "Co1–C6": 2.08, "C4–C6": 1.43, "Co1–C8": 2.03, "C6–C8": 1.45, "Co1–C10": 2.07, "C2–C10": 1.43, "C8–C10": 1.45}, "bader_charge_e": -0.34, "bader_charges_e": {"Co1": 0.23, "C2": -0.09, "C4": -0.09, "C6": -0.09, "C8": -0.45, "C10": -0.09}, "work_function_eV": {"clean": 5.15, "with_it": 4.2}, "d_band_centre_of_the_bonded_atoms_when_clean_eV": -1.26, "largest_move_of_a_slab_atom_Å": 0.13, "wavenumbers_cm-1": "1483i 87 98 107 160 161 191 321 336 413 554 582 792 795 804 807 820 864 891 972 1015 1042 1088 1166 1270 1299 1368 1383 1414 3125 3133 3140 3143", "structure_Å": "Co1 0.00 0.00 0.99; C2 0.71 0.23 2.97; H3 1.34 1.02 3.36; C4 -0.72 0.22 2.97; H5 -1.36 1.00 3.37; C6 -1.15 -1.01 2.39; H7 -2.19 -1.31 2.25; C8 0.01 -1.77 1.97; H9 0.00 -3.20 1.21; C10 1.16 -0.99 2.39; H11 2.20 -1.28 2.25; Si(s) 0.00 0.14 -1.56; Co(s) -1.84 -0.96 -0.71; Co(s) 1.84 -0.96 -0.72; Co(s) 0.00 2.24 -0.64; Si(s) 0.00 -2.12 -0.11; Si(s) -1.92 1.22 0.02; Si(s) 1.91 1.22 0.01"}}, "run_times": ["a search for a fragment's poses with the learned potential PET-MAD (119 atoms): 917 s on 16 vCPUs (AMD EPYC).", "a search for a step's saddles with the learned potential PET-MAD (119 atoms): 1,074 s on 16 vCPUs (AMD EPYC).", "rev-vdW-DF2 search for a saddle and its ends in our DFT code, with the learned potential PET-MAD choosing the steps (119 atoms): 741 s on 16 vCPUs (AMD EPYC).", "rev-vdW-DF2 relaxation of a slab in our DFT code (108 atoms): 32 s on 16 vCPUs (AMD EPYC).", "rev-vdW-DF2 single point on a slab in our DFT code, with a search for lower electronic states, 3 runs (108 to 119 atoms): 19 to 407 s each on 16 vCPUs (AMD EPYC).", "r²SCAN+rVV10 single point on a slab in our DFT code, with a search for lower electronic states, 2 runs (108 to 119 atoms): 115 to 228 s each on 16 vCPUs (AMD EPYC).", "optB88-vdW single point on a slab in our DFT code, with a search for lower electronic states, 2 runs (108 to 119 atoms): 45 to 85 s each on 16 vCPUs (AMD EPYC).", "RPBE single point on a slab in our DFT code, with a search for lower electronic states, 2 runs (108 to 119 atoms): 34 to 59 s each on 16 vCPUs (AMD EPYC).", "searches for saddles and their ends with a learned potential, and not DFT (119 atoms): 17 s on one shared H100.", "rev-vdW-DF2 force constants of an adsorbate by finite differences in our DFT code, 2 runs (119 atoms): 697 s each on 16 vCPUs (AMD EPYC)."]}